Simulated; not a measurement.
{"step": "SiH2Cl2* → SiHCl2* + H*", "face": "Mo(110)", "about": "Part of a network of reactions for the thermal atomic layer deposition of Mo on itself. The slab was cut from the crystal at rev-vdW-DF2's lattice (a = 3.149 Å), and is 6.7 Å thick, with its lowest 50% of atoms held. In rev-vdW-DF2's tests of this slab with Cl, CO and an adatom, a finer k-mesh than the energies' moved an energy of adsorption by up to 0.03 eV (1.5%), a wider cell (where the site was the same) by 0.02 eV (0.8%), and more held layers by 0.02 eV (0.9%), where the percentages are of those energies' mean size. ", "method": "Plane-wave PAW DFT in our DFT code. rev-vdW-DF2 made the structures and vibrations, from starts that learned potentials proposed, and r²SCAN+rVV10, optB88-vdW and RPBE are single points on those structures. optB88-vdW is close kin to rev-vdW-DF2, so their agreement shows little, and RPBE has no dispersion, so it binds large fragments too weakly. A star marks what is adsorbed. Each fragment is alone in its cell on a clean face, where a film that grows is crowded and rough. Energies are electronic, with no zero-point energy unless they say so. The slab is Mo64, with its lowest 32 atoms held, in a cell of 1.12 nm² by 22.5 Å, with a dipole correction. Its k-mesh is 2×2 shifted for structures and 3×3 for energies, which are extrapolated from a Gaussian smearing of 0.2 eV. Each energy had a search for lower electronic states. rev-vdW-DF2's also tested for a magnet, and the other methods have spin only where it found one. Wavenumbers are with the slab held still, so by the reduced mass the stretch of a bond to one of its atoms is too low, by up to about half where that atom is much the lighter. Reactants and products are each at their lowest found, and apart, from runs that aren't among those timed here. For a metal complex that any cycle doses, a whole silane, H2, O2, O3 and N2O, that is only among the forms in which it lands from the gas. Free molecules and solids were relaxed in rev-vdW-DF2 too, in cells and meshes of their own, and each method has one cutoff for them and the slab. Atoms count as bonded within 1.22 times the sum of their covalent radii plus 0.1 Å, and hollows of different stacking aren't told apart.", "search": "The learned potential PET-MAD began 18 scans and 40 guesses with the bonds half made, and refined the lowest, which it also tried at 24 other places. Another learned potential climbed from 32 copies of the lowest tops. DFT tried 1 of the lowest paths, and a lower one may exist. Moves between sites and conformers are taken to be faster than the step. One calculator jumped between all these structures, which is the likely cause of any warning on its trajectory's energy.", "known_errors": ["Against 15 barriers of small molecules on Ru, Rh, Ir and NiAl, derived from measurements (three are those of functionals that match molecular beams, one of them RPBE), the mean absolute error was 0.41 eV (46% of the mean size) in rev-vdW-DF2, 0.50 (55%) in r²SCAN+rVV10, 0.35 (39%) in optB88-vdW and 0.16 (18%) in RPBE. On average rev-vdW-DF2 put the 7 from the gas 0.56 eV (77%) too low, the 5 splittings on the surface 0.29 eV (31%) too low and the 3 recombinations 0.28 eV (22%) too high. In rev-vdW-DF2, 29 differences between them of over 0.2 eV (0.87 on average) were 58% off, and 86% had the right sign. So rev-vdW-DF2 missed our pass mark (0.2 eV and 25%, with differences under 50% off and 85% right in sign). RPBE met it. Trends between faces are barely tested. No measured case had a halogen, a precursor or a large ligand, or was on Mo or a silicide.", "A random 162 steps were searched again on PET-MAD alone, about three times as hard and from another seed. In rev-vdW-DF2 its top was over 0.1 eV lower (about 14% of a typical barrier) in 24, and that much higher in 11. Only 10 of the lower ones were converged saddles that lead to the products, and those were at most 0.5 eV lower.", "As a test of the program alone, VASP made r²SCAN+rVV10 single points on the same structures for 1099 steps of smaller fragments without spin. Its barriers differed from our DFT code's by a mean 0.004 eV (0.6% of their mean size), and by at most 0.03."], "outcome": "The top is a saddle that was converged on DFT's forces, with a negative curvature along its mode. DFT relaxations from its two sides gave the structures before and after it. Those could stop at 0.05 eV/Å, so either may be a shelf and no true minimum.", "top_above_the_reactants_eV": {"rev-vdW-DF2": 0.02, "r²SCAN+rVV10": 0.02, "optB88-vdW": 0.02, "RPBE": 0.03, "range": "0.01 eV, of values near zero (0.00 eV without RPBE)"}, "top_above_the_free_molecule_eV": {"rev-vdW-DF2": -2.55, "r²SCAN+rVV10": -2.85, "optB88-vdW": -2.41, "RPBE": -1.63, "range": "1.22 eV, 52% of their mean size (0.44 eV without RPBE)", "signs": "agree"}, "reaction_energy_eV": {"rev-vdW-DF2": -0.28, "r²SCAN+rVV10": -0.26, "optB88-vdW": -0.3, "RPBE": -0.27, "range": "0.04 eV, 14% of their mean size (0.04 eV without RPBE)", "signs": "agree"}, "rates": {"about": "By transition-state theory, at kT/h over the highest in free energy of the top and the two sides, with no tunnelling, diffusion or count of equivalent paths. Where two fragments meet, a constant is per site, and is to be multiplied by both coverages. The adsorbate's atoms vibrate harmonically on a rigid slab, with imaginary modes and those under 50 cm⁻¹ raised to that, which understates the entropy of what is loosely bound.", "°C": [200, 300, 400], "forward": {"rev-vdW-DF2_zero_point_change_to_the_top_eV": -0.04, "rev-vdW-DF2_prefactor_over_the_top_at_300_°C_per_s": "6.7e+12", "log10_rate_constant_per_s": {"rev-vdW-DF2": [13.0, 13.0, 13.0], "r²SCAN+rVV10": [12.9, 12.9, 13.0], "optB88-vdW": [12.9, 12.9, 13.0], "RPBE": [12.9, 12.9, 12.9], "range": [0.1, 0.1, 0.1], "range_without_RPBE": [0.1, 0.1, 0.0]}}, "backward": {"rev-vdW-DF2_zero_point_change_to_the_top_eV": -0.03, "rev-vdW-DF2_prefactor_over_the_top_at_300_°C_per_s": "5.1e+12", "log10_rate_constant_per_s": {"rev-vdW-DF2": [9.8, 10.4, 10.8], "r²SCAN+rVV10": [10.0, 10.5, 10.9], "optB88-vdW": [9.5, 10.1, 10.5], "RPBE": [9.8, 10.4, 10.8], "range": [0.5, 0.4, 0.4], "range_without_RPBE": [0.5, 0.4, 0.4]}}, "from_the_gas": {"about": "Of an ideal gas that is trapped at every collision, and then either leaves or takes this step, on 15 sites a nm².", "collisions_per_site_and_s_at_10_Pa": [8000.0, 7300.0, 6700.0], "log10_chance_per_collision": {"rev-vdW-DF2": [0.0, 0.0, 0.0], "r²SCAN+rVV10": [0.0, 0.0, 0.0], "optB88-vdW": [0.0, 0.0, 0.0], "RPBE": [0.0, 0.0, 0.0], "range": [0.0, 0.0, 0.0], "range_without_RPBE": [0.0, 0.0, 0.0]}}}, "in_rev-vdW-DF2": {"apart": {"SiH2Cl2*": "Si to 4 Mo; H to 1 Mo (×2); Cl to 1 Mo", "SiHCl2*": "Si to 3 Mo; H to 1 Mo; Cl to 1 Mo", "H*": "H to 3 Mo"}, "along_the_path": {"before": {"eV_against_the_top_on_the_structures_mesh": -0.02, "parting_Si2–H4_Å": 1.74, "bonded": "Si to 4 Mo; H to 1 Mo (×2); Cl to 1 Mo"}, "top": {"eV_against_the_top_on_the_structures_mesh": 0.0, "parting_Si2–H4_Å": 1.92, "bonded": "Si to 4 Mo; H to 1 Mo (×2); Cl to 1 Mo"}, "after": {"eV_against_the_top_on_the_structures_mesh": -1.48, "parting_Si2–H4_Å": 3.4, "bonded": "Si to 4 Mo; H to 1 Mo; H to 3 Mo; Cl to 3 Mo"}}, "at_the_top": {"bonds_to_the_slab_Å": {"Si2–Mo(s)": [2.46, 2.53, 2.87, 3.09], "H3–Mo(s)": [1.84], "H4–Mo(s)": [1.79], "Cl5–Mo(s)": [2.58]}, "own_bonds_Å": {"Cl1–Si2": 2.07, "Si2–H3": 1.7, "Si2–Cl5": 2.29}, "bader_charge_e": -0.86, "bader_charges_e": {"Cl1": -0.73, "Si2": 1.42, "H3": -0.52, "H4": -0.36, "Cl5": -0.67}, "work_function_eV": {"clean": 4.84, "with_it": 5.06}, "d_band_centre_of_the_bonded_atoms_when_clean_eV": -0.21, "largest_move_of_a_slab_atom_Å": 0.1, "wavenumbers_cm-1": "365i 54 83 95 132 162 219 257 285 475 537 573 1097 1491 1625", "structure_Å": "Cl1 0.00 0.00 3.81; Si2 -0.84 0.41 1.96; H3 -1.82 -0.98 1.88; H4 -0.12 2.17 1.71; Cl5 -2.68 1.60 2.63; Mo(s) -2.63 1.58 0.05; Mo(s) -1.63 -1.05 0.05; Mo(s) 0.20 1.56 0.05; Mo(s) 1.11 -1.03 0.03"}}, "notes": ["Past the top further bonds part, to give SiHCl* + Cl* + H*, so the path doesn't end at the equation's products, and any backward rate follows only from detailed balance."], "doubts": ["Some of these results are doubtful; see the notes after them."], "notes_on_the_results": {"doubts": ["On PET-MAD the molecule broke as it landed in 36 of 48 tries, so it probably also has a faster way to split than this one."]}, "run_times": ["a search for a fragment's poses with the learned potential PET-MAD (69 atoms): 348 s on 16 vCPUs (AMD EPYC).", "a search for a step's saddles with the learned potential PET-MAD (69 atoms): 314 s on 16 vCPUs (AMD EPYC).", "rev-vdW-DF2 search for a saddle and its ends in our DFT code, with the learned potential PET-MAD choosing the steps (69 atoms): 458 s on 16 vCPUs (AMD EPYC).", "rev-vdW-DF2 relaxation of a slab in our DFT code (64 atoms): 29 s on 16 vCPUs (AMD EPYC).", "rev-vdW-DF2 single point on a slab in our DFT code, with a search for lower electronic states, 3 runs (64 to 69 atoms): 19 to 242 s each on 16 vCPUs (AMD EPYC).", "r²SCAN+rVV10 single point on a slab in our DFT code, with a search for lower electronic states, 2 runs (64 to 69 atoms): 123 to 132 s each on 16 vCPUs (AMD EPYC).", "optB88-vdW single point on a slab in our DFT code, with a search for lower electronic states, 2 runs (64 to 69 atoms): 37 to 64 s each on 16 vCPUs (AMD EPYC).", "RPBE single point on a slab in our DFT code, with a search for lower electronic states, 2 runs (64 to 69 atoms): 30 to 32 s each on 16 vCPUs (AMD EPYC).", "searches for saddles and their ends with a learned potential, and not DFT (69 atoms): 28 s on one shared H100.", "rev-vdW-DF2 force constants of an adsorbate by finite differences in our DFT code (69 atoms): 337 s on 16 vCPUs (AMD EPYC)."]}